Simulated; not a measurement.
{"formula": "BiCo2BP2O10", "space_group": "P2_1/m", "property": "electronic permittivity and Born charges", "method": {"name": "HSE06 perturbation theory, with the ions held, on the structure from r²SCAN+U (U = 2.3 eV on Co), in its magnetic order", "program": "dft", "known_error": "In our tests of HSE06 on 15 magnetic insulators, beside four in which it gave no value or didn't finish, the electronic permittivity was typically 6% from the measured one, and no crystal's mean error was much over 10%, except in two compounds of Eu, whose values were 20 and 51% too high."}, "notes": ["The indices and the reflectance, at normal incidence, hold well below the gap and above the vibrations, and the polarisability is by Clausius and Mossotti's relation. A single permittivity is a mean over directions, and the single index and the reflectance follow from the mean electronic permittivity. The principal indices are listed lowest first, and the birefringence is their spread.", "Tensors have x along a and y in the plane of a and b, and a Born tensor is that of the atom at its site's listed position, with a row for each direction of the field. An element's sites are numbered in the structure's order.", "The structure's stability wasn't tested in HSE06.", "The values leave out spin–orbit coupling.", "The remaining notes are on the crystal's structure and ground state.", "In our tests on oxides, the gap in r²SCAN with a U missed measured ones by 0.5 eV on average, and was about as often too wide as too narrow.", "With spin–orbit coupling a gap in r²SCAN+U is usually too narrow, so it needn't be nearer the real one than the gap without.", "r²SCAN+U can choose the wrong magnetic order, or give one to a crystal that really has none."], "caution": "Some of these results are doubtful; see the notes after them.", "values": {"electronic_permittivity": 3.41, "refractive_index": 1.85, "principal_refractive_indices": [1.816, 1.855, 1.869], "birefringence": 0.052, "reflectance_below_the_gap": 0.088, "electronic_polarisability_Å3_per_formula_unit": 18.6, "electronic_permittivity_tensor": [[3.38, 0, 0.07], [0, 3.49, 0], [0.07, 0, 3.36]], "born_charges_e": [{"site": "Bi", "mean": 4.19, "tensor": [[4.14, 0, 0.42], [0, 4.84, 0], [0.73, 0, 3.58]]}, {"site": "Co", "mean": 2.33, "tensor": [[2.57, 0.08, -0.09], [0.06, 2.23, 0.08], [-0.12, 0.22, 2.2]]}, {"site": "B", "mean": 2.6, "tensor": [[1.86, 0, 0.35], [0, 2.7, 0], [-0.11, 0, 3.23]]}, {"site": "P", "mean": 3.92, "tensor": [[3.45, -0.1, 0.25], [-0.11, 4.24, -0.31], [0, -0.23, 4.08]]}, {"site": "O1", "mean": -1.9, "tensor": [[-2.22, 0, -0.02], [0, -1.39, 0], [-0.22, 0, -2.09]]}, {"site": "O2", "mean": -1.92, "tensor": [[-2.17, 0, -0.36], [0, -1.54, 0], [0.2, 0, -2.05]]}, {"site": "O3", "mean": -1.8, "tensor": [[-1.93, -0.34, 0.54], [-0.35, -1.51, -0.01], [0.62, -0.02, -1.97]]}, {"site": "O4", "mean": -2.03, "tensor": [[-1.81, 0.55, -0.34], [0.67, -1.85, 0.7], [-0.49, 0.75, -2.43]]}, {"site": "O5", "mean": -1.98, "tensor": [[-1.68, -0.39, -0.2], [-0.61, -3.05, 0.31], [-0.07, 0.18, -1.21]]}, {"site": "O6", "mean": -1.93, "tensor": [[-1.41, 0.47, -0.36], [0.45, -2.36, 0.9], [-0.23, 0.85, -2.01]]}]}, "structure": {"cell": {"a": 5.064, "b": 11.292, "c": 6.441, "beta": 108.2}, "sites": [["Bi", "2e", 0.2478, 0.25, 0.0612], ["Co", "4f", 0.1453, 0.605, 0.6603], ["B", "2e", 0.4327, 0.25, 0.5145], ["P", "4f", 0.299, 0.5638, 0.214], ["O", "2e", 0.1438, 0.25, 0.3596], ["O", "2e", 0.6216, 0.25, 0.3859], ["O", "4f", 0.0959, 0.5465, 0.346], ["O", "4f", 0.145, 0.6245, 0.9954], ["O", "4f", 0.4323, 0.0524, 0.1788], ["O", "4f", 0.4569, 0.1441, 0.6554]], "relaxed_in": "r²SCAN+U (U = 2.3 eV on Co)", "starting_structure": "a measured one from the Crystallography Open Database"}, "ground_state": {"method": "r²SCAN+U", "program": "dft", "energy_above_hull_meV_per_atom": 0, "magnetic_order": "antiferromagnetic"}, "notes_on_the_results": {"notes": ["The field's k-mesh was a little too coarse. So HSE06's response is corrected by half of the change that PBEsol+U shows from that mesh to a converged one, since HSE06's electronic permittivity changed by about that share in our tests. Uncorrected, the mean electronic permittivity is 3.39.", "The remaining notes are on the crystal's structure and ground state.", "The ground state's band edges weren't searched for again with spin–orbit coupling, so its gap with that may be too wide."]}, "run_times": {"this_property": ["HSE06 single point (64 atoms, 4 k-points, spin-polarised): 14 min on 16 vCPUs (AMD EPYC).", "HSE06 DFPT permittivity and Born charges with their ground state (64 atoms, 4 k-points, spin-polarised): 1.9 h on 32 vCPUs (AMD EPYC).", "PBEsol+U single point, 3 runs (64 atoms, spin-polarised): from 21 s (20 k-points) to 40 s (60 k-points) on 16 vCPUs (AMD EPYC), summing to 83 s.", "PBEsol+U search for the lowest filling of the orbitals (64 atoms, 4 k-points, spin-polarised, light settings): 76 s on 16 vCPUs (AMD EPYC).", "PBEsol+U single point with band energies, 3 runs (64 atoms, 60 k-points, spin-polarised): from 57 s (bands at 10 k-points) to 92 s (bands at 50 k-points) on 16 vCPUs, summing to 3.9 min.", "PBEsol+U DFPT permittivity and Born charges with their ground state, 2 runs (64 atoms, spin-polarised): 9.2 min (4 k-points) and 60 min (20 k-points) on 16 vCPUs.", "Together these used 83 vCPU-hours."]}}